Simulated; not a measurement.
{"formula": "Y2Co3Si5", "space_group": "Ibam", "property": "magnetic ground state among collinear orders", "method": {"name": "r²SCAN", "program": "dft", "known_error": "On metals of V to Ni other than oxides and halides in our tests, it told rightly whether a magnet has a net moment or is an antiferromagnet in 82 of 96, made strong magnets' net moments 14% too large on average, and gave moments to 13 of 22 that have no magnetic order. Its competing phases and elements may have used one too. Put on one zero, their energies agreed within 0.13 meV per atom in nine of ten, but about one magnetic run in fifty ended in another state."}, "notes": ["The moments are spins alone, and a site's is that within a sphere whose radius is about 0.4 of its atom's shortest bond.", "A label such as Co1 counts that element's sites, in the structure's order.", "Moments that are too large can reverse the polarisation's sign, as they do in iron.", "In our tests r²SCAN made most magnetic metals' net moments too large, a few by over half. A weak moment can be several times too large, and even a large one may not be real."], "caution": "Some of these results are doubtful; see the notes after them.", "structure": {"cell": {"a": 9.453, "b": 11.221, "c": 5.534}, "sites": [["Y", "8j", 0.2344, 0.3666, 0], ["Co", "4a", 0, 0, 0.25], ["Co", "8j", 0.1089, 0.6376, 0], ["Si", "4b", 0.5, 0, 0.25], ["Si", "8g", 0, 0.2284, 0.25], ["Si", "8j", 0.1564, 0.1009, 0]], "relaxed_in": "r²SCAN", "starting_structure": "a calculated one from the Materials Project"}, "values": {"magnetic_order": "ferromagnetic", "kind_of_order_is_decided_in_this_method": true, "net_moment_μB_per_formula_unit": 0.6, "magnetisation_T": 0.048, "site_moments_μB": {"Co1": 0.64, "Co2": 0.03}, "spin_polarisation_at_fermi_level_percent": -8, "list_of_orders": [{"order": "parallel spins", "energy_meV_per_magnetic_atom": 0}, {"order": "spins opposed in none of the Co1–Co1 pairs at 2.77 Å and half at 7.34 Å", "energy_meV_per_magnetic_atom": 4.7}, {"order": "spins opposed in none of the Co1–Co1 pairs at 2.77 Å and all at 7.34 Å", "energy_meV_per_magnetic_atom": 11.3}, {"order": "spins opposed in half of the Co1–Co1 pairs at 2.77 Å and none at 7.34 Å", "energy_meV_per_magnetic_atom": 32}, {"order": "spins opposed in all of the Co1–Co1 pairs at 2.77 Å and none at 7.34 Å (0.3 μB on Co)", "energy_meV_per_magnetic_atom": 46}]}, "ground_state": {"method": "r²SCAN", "program": "dft", "energy_above_hull_meV_per_atom": 0}, "notes_on_the_results": {"notes": ["By their coarse meshes of k-points, the list's energies can be several meV off.", "The polarisation is averaged over about 0.1 eV, and is negative since it favours the minority spin.", "This is the lowest state found from nine collinear starts. The list's distances and energies, per magnetic atom, are from rougher runs with fewer k-points, on the structure relaxed from parallel spins. With the full k-points, and relaxed only where that promised a gain, the best other state lies 6.1 meV per magnetic atom higher. The list leaves out further states, from +36 up. The atoms that count as magnetic here are 1/3 of the Co."]}}